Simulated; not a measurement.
{"material": "amorphous Ga₄₀Sn₃₆Zn₂₄ oxide", "nominal_atomic_percent": {"Ga": 15.62, "O": 60.94, "Sn": 14.06, "Zn": 9.38}, "how_its_cells_were_made": "The learned potential PET-MAD-S 1.6 cooled 6 melts of about 100 atoms (starting temperature 3300 to 3700 K) at 72 to 82 K/ps, with its pressure corrected to DFT's, to 45% of their starting temperature, and then to 300 K in a few ps. VASP, in r²SCAN+rVV10 without spin, then relaxed each glass's atoms and volume at 0 K. Springs kept the hot anions from pairing. So fast a quench leaves more disorder than a real glass has, and the composition may really crystallise or unmix.", "cell": "Number 6 of 6. One cell's values scatter about the glass's.", "atoms_in_the_cell": {"Ga": 16, "O": 61, "Sn": 14, "Zn": 9}, "structure": {"method": "A learned potential's quench, last relaxed in r²SCAN+rVV10 by our DFT code.", "cubic_cell_side_angstrom": 10.62, "positions_angstrom": {"Ga": [[5.7, 3.25, 0.36], [1.17, 2.95, 0.8], [8.48, 7.24, 3.29], [5.99, 1.3, 3.31], [0.86, 0.44, 6.15], [6.32, 8.94, 2.23], [4.55, 0.29, 0.5], [9.86, 6.87, 7.75], [4.81, 6.74, 6.24], [1.27, 3.05, 4.07], [6.17, 4.83, 4.3], [4.98, 4.3, 7.93], [3.99, 2.9, 2.87], [3.35, 9.52, 7.44], [3.86, 7.62, 3.44], [3.03, 2.48, 8.98]], "O": [[7.92, 5.24, 3.72], [4.71, 4.32, 1.72], [3.74, 8.86, 9.16], [5.1, 1.8, 1.4], [0.04, 4.19, 3.17], [0.82, 9.17, 10.09], [7.69, 7.92, 9.71], [0.84, 4.04, 5.69], [9.93, 3.03, 0.72], [1.76, 4.73, 0.84], [9.39, 0.24, 4.68], [4.83, 10.43, 6.75], [6.4, 10.11, 9.0], [2.74, 6.61, 9.77], [2.95, 10.19, 1.16], [10.26, 6.9, 4.15], [8.37, 2.17, 2.89], [1.8, 3.76, 8.24], [5.75, 3.14, 3.72], [1.6, 1.88, 10.0], [5.46, 6.43, 10.33], [6.93, 7.24, 2.2], [8.83, 5.88, 6.66], [2.0, 0.15, 7.6], [4.96, 6.33, 4.42], [10.15, 1.34, 7.02], [2.98, 3.74, 4.12], [3.66, 7.26, 1.61], [1.42, 1.26, 4.61], [9.7, 8.64, 7.8], [5.41, 9.27, 0.64], [9.14, 5.88, 1.42], [6.6, 2.01, 9.82], [0.47, 9.33, 5.73], [4.18, 3.91, 9.8], [7.84, 10.17, 6.84], [0.05, 5.98, 9.12], [5.2, 8.95, 3.8], [7.75, 8.25, 4.81], [7.12, 2.18, 7.27], [3.66, 5.51, 7.17], [7.44, 3.92, 0.68], [6.66, 0.68, 4.92], [1.02, 7.39, 1.38], [9.01, 8.88, 2.31], [6.57, 4.65, 8.72], [7.03, 0.03, 2.34], [0.95, 6.69, 6.79], [4.12, 0.97, 9.47], [4.3, 2.63, 7.52], [2.39, 6.38, 4.12], [2.39, 8.96, 3.65], [9.23, 3.6, 8.49], [3.26, 8.09, 6.21], [5.86, 7.9, 7.18], [9.26, 0.57, 9.72], [0.32, 0.12, 2.09], [6.03, 4.87, 6.19], [2.07, 2.28, 2.26], [4.07, 1.03, 3.51], [8.69, 3.39, 5.61]], "Sn": [[2.24, 0.26, 2.96], [9.03, 0.27, 2.76], [3.75, 5.52, 0.52], [2.5, 8.4, 0.26], [8.34, 9.65, 8.79], [8.8, 4.01, 2.26], [1.44, 7.82, 5.11], [1.87, 5.71, 8.27], [6.24, 9.41, 5.6], [7.76, 4.27, 7.19], [5.67, 8.22, 9.43], [8.34, 1.42, 5.88], [8.52, 2.52, 9.97], [5.63, 1.16, 8.11]], "Zn": [[0.11, 5.94, 0.36], [9.21, 9.04, 5.75], [10.5, 8.96, 1.17], [2.67, 4.9, 5.52], [0.96, 5.98, 2.78], [7.35, 6.31, 0.49], [0.16, 3.16, 7.33], [0.77, 0.28, 9.3], [9.81, 5.08, 5.06]]}}, "density": {"method": "The volume that VASP's r²SCAN+rVV10 gave after the learned potential's quench.", "known_error": "It was 4% from the measured density (root mean square) in 45 oxide glasses and dense films.", "g_per_cm3": 6.02}, "thermal_conductivity": {"method": "Calculated by the harmonic theory of Allen and Feldman, in r²SCAN+rVV10 without spin, by our plane-wave PAW DFT code. That relaxed the cell's atoms again at its volume, to 0.003 eV/Å, and found its force constants by perturbation theory, at 500 eV and Γ. They were interpolated to 4×4×4 wavevectors, with the long-ranged forces of the Born charges. A mode's diffusivity sums its couplings to the others by the heat flux, and we gave that sum's delta function a Gaussian's standard deviation of 1.1 meV, which is four spacings of the lower half of the modes. The modes have Bose–Einstein statistics, and the structure is frozen at every temperature. Anharmonicity, the long free paths of sound waves, any electrons' heat and a film's interfaces are left out.", "known_error": "It usually reads low, and it failed its check on films. For about 55 bulk oxide glasses at room temperature, it gave a median 0.8 of the measured value, and 0.65 to 1.1 for eight in ten. About a quarter of those were measured as diffusivities, which we multiplied by our own heat capacities. For 19 oxide and nitride films the median was 0.8 too, but that range was 0.5 to 1.6, and it predicted the changes between one laboratory's films no better than assuming none. In–Zn and In–Ga–Zn oxides read 0.45 to 0.75, and no oxide of Hf or Zr could be checked. Other temperatures are nearly unchecked, and the cold values can be much lower still, as Si₃N₄'s was at 100 K.", "at_300_k_w_per_m_k": 0.881, "along_x_y_and_z_at_300_k_w_per_m_k": [0.922, 0.934, 0.786], "by_temperature_w_per_m_k": {"100 K": 0.479, "150 K": 0.642, "200 K": 0.752, "250 K": 0.828, "300 K": 0.881, "400 K": 0.946, "500 K": 0.981, "600 K": 1.0}}, "dielectric_response": {"method": "Perturbation theory in r²SCAN+rVV10 by our DFT code, on a shifted 2×2×2 mesh, with the ions' part from the harmonic modes at Γ. One soft mode can dominate that part in a cell.", "known_error": "These weren't themselves checked against measurements. In 356 oxide cells both constants were a median 2% above those of a method in VASP, whose static constant erred by about 25% against measured oxides. That one was 1.6 to 1.8 times too high for five of nine films with much La or Zr, and only 0.4 to 0.6 of the four highest measured constants, those of Nb₂O₅, SrTa₂O₆, LaLuO₃ and a bismuth borate.", "electronic_dielectric_constant": 4.07, "static_dielectric_constant": 14.3, "mean_born_charges_e": {"Ga": 3.08, "O": -2.05, "Sn": 4.01, "Zn": 2.19}}, "run_times": ["r²SCAN+rVV10 relaxation, perturbation theory with a field and Allen–Feldman sums in our DFT code (100 atoms): 754 s on 16 vCPUs (AMD EPYC)."]}